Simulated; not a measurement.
{"material": "amorphous SiO₂/largely crystalline HfO₂ with an oxide layer of 50% Mg and 50% U", "family": "dipole layers between amorphous silica and largely crystalline hafnia", "design": {"dopant": "U", "codopant": "Mg", "share": 50}, "added_cations_1e14_per_cm2": {"Mg": 3.63, "U": 3.63}, "method": "Learned potentials made this structure. NEP89 quenched the two films, and PET-MAD relaxed them, and then, with every mass set to 25 u, melted the middle of the stack at 5000 K, held it at 3200 K for 4.5 ps, cooled it to 1400 K in 9 ps and then to 100 K, and relaxed it. r²SCAN at 500 eV (PAW, Γ point, dipole correction) then relaxed it for up to 12 steps, towards 0.12 eV/Å. Atoms tagged 0 stayed where the potentials put them, and those tagged 2 moved as one body. The undoped stacks' and crystalline oxides' values were calculated beforehand in the DFT code, with the same PAW files. A threshold shift is the vacuum step of a blank, which is the same stack with a layer of HfO₂, less this stack's.", "check_against_measurements": "This method missed its check: for six elements, differences between mean shifts were 0.32 V off, where 0.25 was allowed and predicting no change gives 0.44. That supports a large change's direction, and not its size. The other quantities are unchecked. No measured shift was compared for U.", "limits": "There is no silicon channel, gate metal or fixed charge, and the layer was put at the interface by hand. The potentials have no explicit long-range electrostatics. PET-MAD's energies favour large dipoles more than r²SCAN's do, so it probably exaggerates differences between layers. The slab's free faces can set its gap. The melt's height is fixed by an assumed volume for each oxide, which the added thickness mostly repeats.", "note": "This is one small glass. Its step scatters from glass to glass by 0.6 to 1.2 V, depending on the layer, so only the mean of many is a prediction. A state's shares are as the DFT code divides it among the atoms, and another division would give other shares.", "zero_of_the_shifts": "The blank only adds HfO₂ to HfO₂, which should shift nothing, yet its vacuum step lies 0.26 ± 0.05 V from that of the stack with no layer, for an unknown cause. So the zero of these shifts is unsure by about that much, and those from the blank were mostly more negative than the measured ones.", "threshold_shift_of_all_cells_V": {"mean": -0.366, "standard_error": 0.068, "cells": 126, "mean_from_the_stack_with_no_layer": -0.092}, "r2SCAN": {"vacuum_step_hafnia_less_silica_eV": -1.41, "slab_gap_eV": 1.527, "highest_filled_state_shares": {"O": 0.94, "Si": 0.03, "Hf": 0.01, "Mg": 0.02, "U": 0.01}, "lowest_empty_state_shares": {"O": 0.1, "Si": 0.0, "Hf": 0.0, "Mg": 0.0, "U": 0.9}, "threshold_shift_V": -0.013, "largest_force_left_eV_per_angstrom": 0.114, "dopants": {"Mg": {"effective_coordination_number": 4.21, "oxygen_bond_angstrom": 2.013, "share_of_its_oxygens_on_Si": 0.33, "share_of_its_oxygens_on_Hf": 0.53}, "U": {"effective_coordination_number": 4.27, "oxygen_bond_angstrom": 2.001, "share_of_its_oxygens_on_Si": 0.35, "share_of_its_oxygens_on_Hf": 0.4}}, "Si_O_Si_bridges": 41, "oxygens_on_one_Si": 14, "O_O_bonds": 0}, "structure_from_the_learned_potentials": {"cell_angstrom": [10.5, 10.5, 29.0], "elements": "O O Si O O O O O O Si Si O Si Si Si O O O Si O O O Si O O O Si Si O O Si O O O Si O Si O O Si O O O O O Si O Si O Si Si O O Si Si Si O O O O O Si O O O O Si Si O O O O Hf Hf O Hf O O Hf O Hf O O Hf Hf O Hf O Hf O O O O O O Hf O O O O O Hf O Hf O O Hf Hf O O Hf O O O O O O O O O Hf O O O O Hf O O Hf Hf Hf O O Hf O Hf Hf O O O O O Hf O Mg O O O U O O U O O O O U Mg O Mg O U O O O Mg O O", "tags": "100001000111110101000100000111101001000111011101100111001001000100101010111212121111222121222211111122111121212122212122121122121111222222221122111111111111111111111111", "positions_angstrom": [[5.091, 4.24, 10.021], [2.27, 1.735, 8.287], [4.449, 5.534, 6.089], [8.019, 7.15, 5.096], [8.524, 3.012, 6.321], [0.294, 2.629, 10.704], [5.318, 6.712, 5.348], [0.569, 9.319, 8.537], [6.514, 10.289, 7.587], [2.921, 0.804, 9.522], [0.437, 6.957, 12.459], [5.849, 8.742, 9.663], [0.748, 1.414, 11.709], [5.517, 9.402, 13.137], [6.81, 8.898, 8.404], [6.51, 3.21, 19.931], [5.598, 1.404, 5.724], [8.331, 9.034, 9.017], [6.651, 0.181, 5.989], [6.735, 7.722, 7.294], [9.37, 0.597, 7.74], [6.818, 8.394, 20.013], [8.494, 4.187, 7.434], [1.124, 5.967, 8.212], [9.398, 8.479, 6.787], [2.342, 7.92, 7.065], [1.857, 1.486, 6.699], [9.724, 3.621, 10.075], [4.297, 1.359, 10.252], [10.285, 5.108, 10.252], [7.556, 3.361, 12.29], [7.057, 4.287, 8.134], [5.073, 8.145, 12.22], [2.818, 5.676, 5.995], [5.484, 4.293, 8.479], [4.286, 9.542, 14.164], [4.62, 2.615, 6.222], [8.17, 0.663, 5.552], [8.886, 5.684, 7.017], [5.642, 7.644, 10.808], [1.763, 7.016, 13.399], [4.514, 6.669, 10.248], [1.88, 10.378, 6.467], [9.716, 8.047, 12.708], [10.054, 0.445, 12.024], [1.135, 5.848, 9.833], [4.791, 5.529, 7.684], [4.003, 9.795, 15.746], [6.227, 2.523, 11.947], [1.972, 9.331, 7.7], [1.638, 6.504, 6.745], [8.329, 3.481, 10.865], [1.913, 0.69, 10.793], [3.962, 5.207, 10.658], [9.27, 1.555, 6.417], [6.573, 7.714, 5.674], [1.047, 7.078, 10.907], [0.367, 1.914, 6.14], [4.869, 4.063, 5.489], [5.673, 0.108, 12.11], [4.868, 2.918, 7.823], [9.285, 6.987, 6.135], [3.149, 9.836, 8.692], [7.089, 4.86, 12.77], [9.59, 3.572, 8.462], [6.321, 9.27, 5.202], [4.955, 1.524, 11.766], [9.541, 9.507, 8.043], [3.873, 1.83, 12.906], [3.066, 2.214, 5.902], [2.489, 4.983, 10.071], [0.346, 6.641, 5.744], [4.765, 4.34, 19.706], [8.405, 4.447, 19.677], [8.086, 5.603, 18.174], [3.107, 0.716, 22.366], [6.58, 5.7, 20.263], [8.357, 9.808, 21.888], [4.798, 9.629, 19.751], [6.606, 7.403, 23.901], [6.524, 1.739, 18.539], [2.287, 2.98, 16.563], [2.935, 3.282, 19.421], [3.142, 1.836, 17.949], [10.107, 5.964, 22.378], [3.103, 4.59, 23.851], [8.36, 3.299, 23.474], [2.743, 8.465, 19.346], [4.858, 8.551, 23.472], [4.793, 0.532, 18.306], [1.358, 7.08, 22.085], [4.856, 1.835, 22.081], [4.857, 7.082, 22.083], [3.105, 9.84, 23.834], [10.063, 5.615, 20.305], [2.858, 2.48, 14.485], [3.419, 0.821, 15.879], [8.311, 0.296, 18.222], [8.579, 2.931, 13.502], [6.547, 0.455, 20.189], [10.105, 7.402, 23.9], [3.107, 5.963, 22.378], [1.369, 0.695, 18.27], [1.372, 4.784, 19.739], [5.198, 6.512, 14.327], [7.06, 1.463, 16.301], [6.606, 5.966, 22.375], [10.026, 1.612, 18.406], [10.111, 2.15, 23.894], [3.14, 8.648, 16.465], [8.357, 8.554, 23.472], [7.741, 8.308, 17.44], [8.362, 4.558, 21.895], [1.361, 1.834, 22.076], [1.352, 9.806, 21.887], [10.182, 8.645, 19.518], [6.609, 9.846, 23.844], [3.14, 0.372, 20.283], [4.862, 9.807, 21.888], [10.112, 4.592, 23.852], [1.339, 9.757, 19.791], [3.107, 2.146, 23.901], [4.972, 3.02, 17.881], [5.604, 9.66, 16.264], [4.853, 4.556, 21.895], [4.856, 3.299, 23.476], [3.912, 4.989, 12.228], [6.608, 4.593, 23.846], [3.27, 7.136, 17.848], [6.64, 6.935, 18.619], [8.457, 9.516, 19.81], [4.958, 5.664, 18.099], [8.356, 7.083, 22.083], [10.109, 0.715, 22.368], [6.607, 2.153, 23.897], [1.357, 8.55, 23.472], [6.607, 0.717, 22.369], [3.11, 7.4, 23.904], [10.106, 9.844, 23.843], [8.358, 1.834, 22.081], [4.986, 8.145, 18.364], [0.002, 3.349, 19.207], [1.36, 3.299, 23.474], [1.357, 4.555, 21.892], [0.024, 3.886, 13.566], [1.582, 5.839, 18.073], [7.136, 7.052, 11.256], [10.025, 4.357, 15.574], [7.841, 6.719, 13.146], [9.182, 9.991, 15.19], [7.032, 9.14, 13.764], [3.471, 5.776, 14.091], [3.17, 5.894, 16.136], [10.016, 0.616, 20.235], [8.282, 2.884, 18.215], [8.221, 6.783, 14.891], [8.436, 3.16, 15.89], [9.187, 9.831, 13.178], [9.987, 5.644, 12.8], [5.037, 4.433, 16.469], [4.296, 3.841, 14.767], [7.557, 9.801, 16.106], [9.846, 1.876, 16.359], [3.21, 5.725, 20.255], [1.876, 4.406, 14.267], [1.391, 4.758, 16.346], [1.202, 2.185, 13.129], [6.931, 4.268, 15.825]]}, "structure_after_r2SCAN": {"cell_angstrom": [10.5, 10.5, 29.0], "elements": "O O Si O O O O O O Si Si O Si Si Si O O O Si O O O Si O O O Si Si O O Si O O O Si O Si O O Si O O O O O Si O Si O Si Si O O Si Si Si O O O O O Si O O O O Si Si O O O O Hf Hf O Hf O O Hf O Hf O O Hf Hf O Hf O Hf O O O O O O Hf O O O O O Hf O Hf O O Hf Hf O O Hf O O O O O O O O O Hf O O O O Hf O O Hf Hf Hf O O Hf O Hf Hf O O O O O Hf O Mg O O O U O O U O O O O U Mg O Mg O U O O O Mg O O", "tags": "100001000111110101000100000111101001000111011101100111001001000100101010111212121111222121222211111122111121212122212122121122121111222222221122111111111111111111111111", "positions_angstrom": [[5.064, 4.253, 10.015], [2.27, 1.735, 8.287], [4.449, 5.534, 6.089], [8.019, 7.15, 5.096], [8.524, 3.012, 6.321], [0.251, 2.669, 10.771], [5.318, 6.712, 5.348], [0.569, 9.319, 8.537], [6.514, 10.289, 7.587], [2.895, 0.792, 9.504], [0.302, 6.914, 12.427], [5.826, 8.721, 9.646], [0.678, 1.354, 11.665], [5.407, 9.324, 13.067], [6.81, 8.898, 8.404], [6.379, 3.11, 19.784], [5.598, 1.404, 5.724], [8.329, 9.035, 9.022], [6.651, 0.181, 5.989], [6.735, 7.722, 7.294], [9.37, 0.597, 7.74], [6.685, 8.287, 19.888], [8.494, 4.187, 7.434], [1.124, 5.967, 8.212], [9.398, 8.479, 6.787], [2.342, 7.92, 7.065], [1.857, 1.486, 6.699], [9.68, 3.617, 10.068], [4.262, 1.351, 10.218], [10.21, 5.115, 10.24], [7.498, 3.278, 12.215], [7.057, 4.287, 8.134], [5.007, 8.048, 12.162], [2.818, 5.676, 5.995], [5.484, 4.293, 8.479], [4.164, 9.448, 14.074], [4.62, 2.615, 6.222], [8.17, 0.663, 5.552], [8.886, 5.684, 7.017], [5.56, 7.578, 10.728], [1.601, 6.952, 13.399], [4.375, 6.677, 10.153], [1.88, 10.378, 6.467], [9.557, 7.992, 12.632], [9.954, 0.385, 11.866], [1.076, 5.833, 9.825], [4.791, 5.529, 7.684], [3.897, 9.702, 15.663], [6.164, 2.458, 11.899], [1.972, 9.331, 7.7], [1.638, 6.504, 6.745], [8.256, 3.439, 10.794], [1.865, 0.675, 10.756], [3.894, 5.201, 10.602], [9.27, 1.555, 6.417], [6.573, 7.714, 5.674], [0.97, 7.058, 10.9], [0.367, 1.914, 6.14], [4.869, 4.063, 5.489], [5.596, 0.034, 12.054], [4.868, 2.918, 7.823], [9.285, 6.987, 6.135], [3.149, 9.836, 8.692], [7.082, 4.772, 12.757], [9.59, 3.572, 8.462], [6.321, 9.27, 5.202], [4.895, 1.463, 11.731], [9.541, 9.507, 8.043], [3.81, 1.758, 12.86], [3.066, 2.214, 5.902], [2.4, 4.924, 10.104], [0.346, 6.641, 5.744], [4.626, 4.25, 19.562], [8.28, 4.362, 19.515], [7.936, 5.516, 18.024], [2.956, 0.634, 22.2], [6.418, 5.602, 20.104], [8.206, 9.726, 21.722], [4.642, 9.548, 19.609], [6.455, 7.321, 23.735], [6.378, 1.655, 18.403], [2.152, 2.893, 16.454], [2.793, 3.196, 19.29], [3.0, 1.734, 17.846], [9.956, 5.882, 22.212], [2.952, 4.508, 23.685], [8.209, 3.217, 23.308], [2.582, 8.388, 19.21], [4.707, 8.469, 23.306], [4.66, 0.435, 18.16], [1.207, 6.998, 21.919], [4.705, 1.753, 21.915], [4.706, 7.0, 21.917], [2.954, 9.758, 23.668], [9.917, 5.532, 20.135], [2.76, 2.401, 14.417], [3.324, 0.731, 15.784], [8.164, 0.209, 18.04], [8.521, 2.787, 13.395], [6.412, 0.359, 20.022], [9.954, 7.32, 23.734], [2.956, 5.881, 22.212], [1.215, 0.617, 18.12], [1.224, 4.692, 19.585], [5.167, 6.423, 14.342], [6.942, 1.322, 16.064], [6.455, 5.884, 22.209], [9.889, 1.526, 18.268], [9.96, 2.068, 23.728], [3.026, 8.56, 16.371], [8.206, 8.472, 23.307], [7.613, 8.244, 17.35], [8.211, 4.476, 21.729], [1.21, 1.752, 21.91], [1.202, 9.724, 21.721], [10.03, 8.566, 19.367], [6.458, 9.764, 23.678], [2.987, 0.31, 20.104], [4.711, 9.725, 21.722], [9.961, 4.51, 23.686], [1.18, 9.674, 19.637], [2.956, 2.064, 23.735], [4.839, 2.922, 17.747], [5.501, 9.544, 16.156], [4.702, 4.474, 21.729], [4.705, 3.217, 23.31], [3.934, 5.03, 12.182], [6.456, 4.511, 23.68], [3.128, 7.026, 17.767], [6.488, 6.844, 18.493], [8.301, 9.422, 19.651], [4.829, 5.568, 17.941], [8.205, 7.001, 21.918], [9.958, 0.633, 22.202], [6.456, 2.07, 23.731], [1.206, 8.468, 23.306], [6.456, 0.635, 22.203], [2.958, 7.318, 23.738], [9.955, 9.762, 23.677], [8.207, 1.752, 21.915], [4.834, 8.039, 18.267], [-0.16, 3.262, 19.064], [1.209, 3.216, 23.308], [1.206, 4.472, 21.727], [-0.046, 3.809, 13.439], [1.432, 5.732, 17.917], [7.018, 6.909, 11.162], [9.907, 4.265, 15.422], [7.699, 6.67, 13.092], [9.088, 9.904, 15.07], [6.924, 9.062, 13.698], [3.392, 5.747, 14.021], [3.033, 5.841, 16.012], [9.85, 0.535, 20.069], [8.137, 2.789, 18.03], [8.115, 6.788, 14.824], [8.341, 3.045, 15.733], [9.091, 9.807, 13.063], [9.831, 5.606, 12.764], [4.98, 4.337, 16.348], [4.188, 3.792, 14.67], [7.464, 9.717, 15.995], [9.75, 1.789, 16.209], [3.073, 5.662, 20.06], [1.792, 4.328, 14.128], [1.259, 4.673, 16.198], [1.113, 2.04, 13.123], [6.844, 4.15, 15.665]]}, "run_times": ["melt and quench of 2 cells with the learned potential PET-MAD, 64 runs (168 atoms): 2,465 to 4,937 s each on 4 vCPUs (AMD EPYC, Intel Xeon).", "r²SCAN relaxation, 128 runs (168 atoms): 427 to 2,432 s each on 16 vCPUs (AMD EPYC, Intel Xeon).", "HSE06 single point, 4 runs (168 atoms): 837 to 1,033 s each on 16 vCPUs (AMD EPYC)."]}